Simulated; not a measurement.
{"formula": "Al", "space_group": "Fm-3m", "property": "the elastic constants, and the bulk, shear and Young's moduli", "method": {"name": "small strains, starting from the crystal as relaxed in rev-vdW-DF2", "program": "VASP 6.6.1", "run_in": "rev-vdW-DF2", "as_run": ["VASP strained the relaxed crystal, in rev-vdW-DF2."], "in_general": "The cell is strained slightly along each independent direction, its atoms are relaxed, and the elastic constants are read from the stresses, in the ground state's own method and magnetic order. The moduli are Hill's means for a dense polycrystal at 0 K. They say how a perfect crystal gives at first, and nothing of when it yields or breaks. Our DFT code, VASP or ABINIT gives the forces and stresses, and our own scripts fit the constants to them. Outside our DFT code they also relax the atoms, and they correct VASP's stress for its cutoff."}, "notes": ["VASP strained the relaxed crystal, in rev-vdW-DF2."], "values": {"bulk_modulus_in_GPa": 76, "shear_modulus_in_GPa": 28, "Young's_modulus_in_GPa": 75}, "structure": {"cell": {"a": 4.037}, "sites": [["Al", "4a", 0, 0, 0]], "relaxed_in": "rev-vdW-DF2", "starting_structure": "a measured one from the Crystallography Open Database"}, "notes_on_the_results": {"notes": ["Elastic constants in GPa (atoms relaxed under strains of about 2%): C₁₁ = 110, C₁₂ = 59.4, C₄₄ = 30.0.", "A polycrystal, by Hill's mean: bulk modulus 76.2 GPa, shear modulus 28.0 GPa, Young's modulus 74.9 GPa, Poisson's ratio 0.34."]}, "run_times": {"this_calculation": ["The learned potential PET-OMat, finite-difference Hessian to precondition DFT's relaxation, 2 runs (1 atom): 1 s each on 4 vCPUs (AMD EPYC).", "VASP, rev-vdW-DF2 relaxation in a fixed cell for the elastic constants, 2 runs (1 atom, 29×29×29 k-mesh, 1 step): 35 to 45 s each on 16 vCPUs.", "Together these used 21 vCPU-minutes."]}}